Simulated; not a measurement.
{"formula": "BPO4", "space_group": "I-4", "property": "relaxed structure and ground state", "method": {"name": "HSEsol", "program": "dft", "in_general": "The crystal is relaxed with density functional theory in a plane-wave PAW code, using HSEsol, a hybrid of PBEsol with a quarter of exact exchange at short range, with spin. DFT starts from a learned potential's guess (PET-MAD or PET-OMat) where that lies near the starting structure, and from the starting structure too where the guess goes far. A few collinear magnetic orders are tried wherever a moment survives, and the relaxation keeps the starting symmetry unless such an order lowers it. All this is at 0 K, for perfectly ordered crystals, without zero-point energy, spin–orbit coupling, a Hubbard U or long-range dispersion forces. Here r²SCAN relaxes each crystal first and searches its magnetic orders. HSEsol then relaxes it again on a coarser k-mesh, and its energy is corrected to the usual mesh by the change that r²SCAN shows between the two. In HSE06, where we tested it, that leaves an error of about 2 meV per atom in an insulator, and up to 20 in a metal. Where both functionals give a crystal no moments and a gap of over 0.15 eV, and r²SCAN shows that the coarser mesh displaces its structure, that is corrected in the same way.", "caveats": ["HSEsol keeps HSE06's screening length, which HSE06's authors chose partly by its agreement with 13 solids' measured band gaps, and this crystal may have been among them."]}, "values": {"volume_Å3_per_atom": 10.47, "density_g_per_cm3": 2.8, "formation_energy_eV_per_atom": -2.511, "band_gap_eV": 9.51, "least_direct_gap_eV": 9.7, "magnetic_order": "none"}, "structure": {"cell": {"a": 4.354, "c": 6.629}, "sites": [["B", "2a", 0, 0, 0], ["P", "2c", 0, 0.5, 0.25], ["O", "8g", 0.1346, 0.2413, 0.1231]], "relaxed_in": "HSEsol", "starting_structure": "a measured one from the Crystallography Open Database", "before_relaxation": {"space_group": "I-4", "cell": {"a": 4.332, "c": 6.64}, "sites": [["B", "2a", 0, 0, 0], ["P", "2c", 0, 0.5, 0.25], ["O", "8g", 0.138, 0.24, 0.119]]}}, "measured": ["Measured at an unlisted temperature: a = 4.332 Å and c = 6.640 Å (Zeitschrift für Physikalische Chemie, Abteilung B: Chemie der Elementarprozesse, Aufbau der Materie 24, 215, 1934; COD 1010299). Cells that old were often given in kX units, and so may be 0.2% too short. The relaxed volume is 0.8% larger. In the measured cell, the relaxed fractional coordinates put every atom within 0.04 Å of its measured place."], "notes_on_the_results": {"notes": ["Relaxed BPO₄: space group I-4, 6 atoms in the primitive cell, 10.47 Å³ per atom, 2.80 g/cm³", "Neighbours: B has 4 O at 1.45 Å. P has 4 O at 1.52 Å. O has 1 B at 1.45 Å and 1 P at 1.52 Å (B–O–P 134°).", "Formation energy: −2.511 eV per atom, from α-rhombohedral B (space group R-3m), black P (space group Cmce; measured enthalpies usually start from red P or else from white P, which lies higher) and O₂ molecules.", "Magnetism: no moments.", "r²SCAN had relaxed the crystal to 10.51 Å³ per atom.", "Band gap (HSEsol): 9.51 eV, indirect, from the zone-boundary point k = (0, 0, 1) to Γ. The least direct gap is 9.70 eV, at Γ. On this structure r²SCAN's gap is 8.36 eV, and its least direct gap is 8.52 eV. Here k is in the reciprocal axes of the conventional cell."]}, "run_times": {"this_calculation": ["r²SCAN single point, 4 runs (6 atoms): from 1 s (4×4×4 k-mesh) to 12 s (144 k-points, spin-polarised) on 4 vCPUs, summing to 22 s.", "r²SCAN relaxation (6 atoms, 144 k-points, 6 steps): 7 s on 4 vCPUs (AMD EPYC).", "HSEsol relaxation (6 atoms, 4×4×4 k-mesh, 6 steps): 18 s on 16 vCPUs (AMD EPYC).", "r²SCAN single point with band energies, 2 runs (6 atoms, 144 k-points): 2 s (bands at 6 k-points) and 5 s (bands at 126 k-points) on 4 vCPUs (AMD EPYC).", "HSEsol single point with band energies (6 atoms, 75 k-points, bands at 4 k-points): 15 s on 16 vCPUs (Intel Xeon).", "Together these used 11 vCPU-minutes."]}}